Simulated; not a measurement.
{"formula": "CoNiSn6", "space_group": "C2/m", "property": "orbital make-up of the electronic states", "method": {"name": "r²SCAN, with Löwdin's projections of the states", "program": "our DFT code", "known_error": "In our tests on 61 crystals, our DFT code and VASP agreed within 0.05 eV on a centre and 1 point on a share nine times in ten, but another choice of orbitals often changes a share by 10 to 60% of itself, and typically moves a centre by 0.1 eV, or by 0.3 for an early metal's d and 0.7 for a metal's p."}, "notes": ["Our DFT code projects the states on free atoms' orbitals, made orthogonal by Löwdin's method, and our own script averages over energy, so counts and shares are approximate.", "A shell's centre is the mean energy of the middle 80% of its filled states, over all its element's atoms, and its marks are the means around their 10% and 90% points. Its count includes its share of the bonds, so a formally empty shell has one too.", "Energies are from the Fermi level, and states are counted down to −12 eV, or −17 for Sn 5s and Sn 5p. A shell may have gaps between its marks, so its centre is a mean and needn't be a level. Weight in a distant band can pull a mark far out, and the centre too.", "Densities of states are of both spins, and are converged to about 5%, except beside narrow peaks and in dips. Those at the Fermi level are averaged over about 0.1 eV, so beside a steep edge they take in its tail.", "The rest of the states lies in shells that aren't named, such as most elements' outer s, or in no orbital, as between the atoms. Most metals' empty p shells aren't projected on, so their neighbours' counts and shares take in part of that weight.", "These states are calculated without spin–orbit coupling, which would split Sn 5p.", "The remaining notes are on the crystal's structure and ground state.", "r²SCAN puts the magnetic metals Cr, Fe and Co too low in energy beside many of their compounds, so one that has been made can seem unstable, most of all where that element is among its competing phases. r²SCAN puts grey tin, the reference for Sn, about 0.1 eV per atom too far below white tin, the metal (against the real difference in Mehl et al., arXiv:2010.07168). So a metal's formation energy can be about 0.1 eV too high for each Sn atom, as our fit to measured intermetallics also finds, with a wide scatter. That changes its energy above the hull only where elemental Sn is a competing phase."], "structure": {"cell": {"a": 12.929, "b": 4.422, "c": 7.658, "beta": 126.28}, "sites": [["Co", "2a", 0, 0, 0], ["Ni", "2d", 0, 0.5, 0.5], ["Sn", "4i", 0.0879, 0, 0.4201], ["Sn", "4i", 0.2494, 0, 0.2441], ["Sn", "4i", 0.4165, 0, 0.0823]], "relaxed_in": "r²SCAN", "starting_structure": "a calculated one from the Alexandria database"}, "values": {"filled_shells": {"Co 3d": {"electrons_per_atom": 8.1, "centre_eV": -1.55, "lower_mark_eV": -3.2, "upper_mark_eV": -0.6}, "Ni 3d": {"electrons_per_atom": 8.9, "centre_eV": -2.2, "lower_mark_eV": -3.5, "upper_mark_eV": -1.1}, "Sn 5s": {"electrons_per_atom": 1.5, "centre_eV": -7.5, "lower_mark_eV": -10.4, "upper_mark_eV": -2.5}, "Sn 5p": {"electrons_per_atom": 2.6, "centre_eV": -3.64, "lower_mark_eV": -8.4, "upper_mark_eV": -0.8}}, "states_at_the_fermi_level_per_eV_per_atom": 0.33, "mean_states_per_eV_per_atom_in_ranges_from_the_fermi_level": {"−1.5 to 0 eV": 0.82, "−0.3 to 0 eV": 0.47, "0 to 0.3 eV": 0.3, "0 to 1.5 eV": 0.44}, "shares_at_the_fermi_level_percent": {"Sn 5p": 42, "Co 3d": 27, "Sn 5s": 14, "Ni 3d": 12, "the rest": 6}, "states_at_the_fermi_level_per_eV_per_atom_of_its_element": {"Co 3d": 0.71, "Ni 3d": 0.33, "Sn 5s": 0.062, "Sn 5p": 0.19}}, "ground_state": {"method": "r²SCAN", "program": "our DFT code", "energy_above_hull_meV_per_atom": 93, "magnetic_order": "none"}, "notes_on_the_results": {"notes": ["Within 1.5 eV of the Fermi level the density of states, per eV and atom and averaged over about 0.1 eV, is highest (1.47) at −1.10 eV. It stays above half of that from −2.53 to −0.78 eV, which reaches beyond those 1.5 eV. Within 1.5 eV of the Fermi level it is lowest (0.30) at +0.10 eV.", "The remaining notes are on the crystal's structure and ground state.", "The crystal's relaxation began in space group P-1 with 8 atoms in the primitive cell, and ended within 0.03 Å of the higher symmetry of space group C2/m."]}, "run_times": {"this_property": ["Our DFT code, r²SCAN single point with density of states (8 atoms, 324 k-points, 2,057-point k-mesh for the density of states): 43 s on 16 vCPUs (AMD EPYC)."]}}